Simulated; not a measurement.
{"formula": "CsTi2Cl7", "space_group": "P2/c", "property": "phonon spectrum", "method": {"name": "harmonic phonons by finite displacements in r²SCAN+U+rVV10", "program": "The DFT code for the forces and phonopy 4.13 for the interpolation, with our own scripts for the force constants and sums", "known_error": "In our tests of r²SCAN on magnetic insulators, mostly with a U, the highest optical frequency at Γ, without any longitudinal shift, was typically 1% from the measured one and at worst 35% (17 crystals), and the entropy, which lacks the spins' part, up to 22% too low (4)."}, "notes": ["The force constants are from frozen waves at 8 distinct wavevectors, on a superlattice that is at least 12 Å across.", "The LO–TO splitting is from Born charges and ε∞ found by perturbation theory with PBEsol+U, on the crystal as relaxed in PBEsol+U, with a U of 4 eV on Ti, so the longitudinal modes and the highest frequency are less sure than the rest.", "The optical frequencies at Γ are without the shift of the longitudinal modes.", "The sums over the modes are given whether or not the crystal survives to each temperature, and leave out anharmonicity, thermal expansion and the spins' part.", "An instability between the calculated wavevectors could be missed, as could a weak one to a uniform strain.", "The Debye temperature is that of a Debye spectrum with the same mean frequency, and can lie far from the usual one, which rests on the sound waves.", "The dispersion's lines are in the reciprocal axes of the conventional cell, and run from Γ up to the wave that doubles the primitive cell. A point with * is interpolated, which is least sure for the lowest branches, and can make a real mode imaginary. At ζ = 0 the longitudinal modes have their shift for that direction.", "Wavevectors q are in the reciprocal axes of the conventional cell.", "The remaining notes are on the crystal's structure and ground state.", "In our tests on five chlorides and bromides, the gap in r²SCAN with a U was up to 1.5 eV too narrow.", "r²SCAN+U+rVV10 can choose the wrong magnetic order, or give one to a crystal that really has none.", "A U can give moments to a compound with one d electron that really has none, as it does the metal SrVO₃, and VO₂, whose ions really pair."], "structure": {"cell": {"a": 6.916, "b": 6.232, "c": 12.014, "beta": 92.28}, "sites": [["Cs", "2e", 0, 0.1239, 0.25], ["Ti", "4g", 0.4281, 0.2593, 0.5683], ["Cl", "2f", 0.5, 0.9217, 0.25], ["Cl", "4g", 0.1356, 0.377, 0.6237], ["Cl", "4g", 0.2746, 0.0821, 0.9972], ["Cl", "4g", 0.383, 0.4245, 0.3822]], "relaxed_in": "r²SCAN+U+rVV10 (U = 1.4 eV on Ti)", "starting_structure": "a measured one from the Crystallography Open Database"}, "values": {"has_imaginary_modes": false, "highest_frequency_cm-1": 421, "optical_frequencies_at_gamma_cm-1": [45, 46, 49, 50, 53, 58, 63, 65, 67, 81, 83, 84, 101, 107, 110, 113, 114, 114, 118, 120, 132, 137, 143, 143, 144, 149, 150, 152, 155, 157, 164, 175, 182, 208, 211, 213, 215, 216, 221, 226, 226, 253, 258, 267, 271, 274, 280, 286, 303, 313, 316, 319, 339, 369, 376, 383, 383], "highest_longitudinal_frequency_at_gamma_cm-1": 420, "frequencies_at_zone_boundary_cm-1": {"q = (0, 0, 1/2)": [28, 28, 29, 29, 45, 45, 54, 54, 64, 64, 67, 67, 76, 76, 91, 91, 107, 107, 111, 111, 120, 120, 123, 123, 141, 141, 146, 146, 152, 152, 159, 159, 163, 163, 173, 173, 207, 207, 214, 214, 220, 220, 230, 230, 255, 255, 270, 270, 283, 283, 299, 299, 316, 316, 340, 340, 377, 377, 383, 383], "q = (1/2, 0, 1/2)": [33, 33, 44, 44, 51, 51, 52, 52, 60, 60, 69, 69, 81, 81, 90, 90, 103, 103, 109, 109, 115, 115, 123, 123, 139, 139, 147, 147, 152, 152, 159, 159, 162, 162, 173, 173, 207, 207, 214, 214, 221, 221, 227, 227, 254, 254, 266, 266, 280, 280, 297, 297, 315, 315, 322, 322, 383, 383, 409, 409], "q = (1/2, 0, 0)": [34, 40, 41, 46, 46, 46, 50, 51, 55, 61, 64, 72, 75, 88, 93, 100, 101, 110, 111, 112, 113, 113, 116, 129, 137, 141, 144, 146, 150, 151, 152, 155, 160, 164, 176, 183, 207, 212, 214, 215, 219, 221, 225, 226, 253, 256, 263, 272, 273, 281, 283, 304, 312, 316, 319, 328, 383, 389, 392, 421], "q = (0, 1/2, 0)": [40, 45, 48, 51, 54, 55, 55, 61, 64, 67, 72, 80, 83, 84, 88, 91, 96, 102, 114, 114, 119, 120, 123, 126, 127, 131, 139, 140, 141, 141, 157, 158, 162, 165, 166, 175, 210, 212, 217, 219, 221, 228, 230, 236, 254, 260, 261, 269, 279, 281, 291, 311, 314, 325, 329, 334, 373, 375, 382, 390], "q = (1/2, 1/2, 0)": [43, 46, 49, 50, 51, 51, 62, 63, 69, 73, 75, 77, 79, 84, 84, 91, 100, 109, 110, 112, 119, 123, 126, 126, 129, 129, 133, 133, 141, 143, 156, 157, 163, 163, 168, 174, 209, 212, 217, 219, 222, 232, 233, 235, 253, 257, 260, 269, 276, 278, 293, 304, 308, 323, 325, 328, 375, 389, 390, 396], "q = (0, 1/2, 1/2)": [43, 43, 50, 50, 54, 54, 59, 59, 63, 63, 73, 73, 85, 85, 88, 88, 105, 105, 112, 112, 120, 120, 124, 124, 129, 129, 137, 137, 144, 144, 156, 156, 162, 162, 170, 170, 207, 207, 218, 218, 229, 229, 233, 233, 256, 256, 264, 264, 284, 284, 299, 299, 319, 319, 330, 330, 375, 375, 385, 385], "q = (1/2, 1/2, 1/2)": [45, 45, 47, 47, 53, 53, 63, 63, 69, 69, 73, 73, 81, 81, 91, 91, 109, 109, 112, 112, 120, 120, 124, 124, 132, 132, 136, 136, 140, 140, 153, 153, 164, 164, 171, 171, 207, 207, 217, 217, 231, 231, 233, 233, 256, 256, 263, 263, 284, 284, 293, 293, 314, 314, 329, 329, 379, 379, 395, 395]}, "dispersion_cm-1": {"(ζ, 0, 0)": {"ζ = 0": [0, 0, 0, 45, 46, 50, 50, 53, 58, 63, 67, 74, 81, 83, 84, 101, 107, 110, 113, 114, 114, 118, 120, 132, 137, 143, 143, 144, 150, 151, 152, 155, 157, 164, 175, 182, 208, 211, 213, 215, 216, 221, 226, 226, 253, 258, 267, 271, 274, 282, 286, 303, 313, 317, 319, 339, 376, 383, 383, 416], "ζ = 1/4*": [22, 24, 34, 38, 46, 50, 52, 53, 58, 59, 70, 71, 79, 85, 87, 100, 107, 108, 111, 112, 115, 116, 117, 130, 137, 142, 143, 145, 150, 151, 152, 155, 158, 164, 175, 182, 207, 211, 213, 214, 218, 221, 226, 226, 253, 257, 265, 271, 274, 282, 284, 304, 313, 316, 319, 334, 380, 383, 390, 418], "ζ = 1/2": [34, 40, 41, 46, 46, 46, 50, 51, 55, 61, 64, 72, 75, 88, 93, 100, 101, 110, 111, 112, 113, 113, 116, 129, 137, 141, 144, 146, 150, 151, 152, 155, 160, 164, 176, 183, 207, 212, 214, 215, 219, 221, 225, 226, 253, 256, 263, 272, 273, 281, 283, 304, 312, 316, 319, 328, 383, 389, 392, 421]}, "(0, ζ, 0)": {"ζ = 0": [0, 0, 0, 45, 46, 49, 50, 53, 58, 63, 65, 70, 81, 83, 84, 101, 107, 110, 113, 114, 115, 118, 124, 132, 137, 143, 143, 145, 149, 151, 152, 157, 159, 164, 175, 182, 208, 211, 213, 215, 216, 222, 226, 226, 258, 267, 271, 274, 274, 280, 286, 313, 316, 319, 328, 349, 369, 376, 383, 391], "ζ = 1/4*": [25, 29, 45, 47, 48, 51, 53, 61, 61, 64, 71, 77, 80, 83, 86, 99, 103, 104, 106, 111, 113, 121, 125, 126, 131, 134, 139, 143, 149, 152, 158, 159, 163, 165, 169, 172, 209, 211, 214, 215, 220, 227, 229, 233, 255, 260, 269, 271, 277, 278, 290, 312, 314, 322, 330, 340, 370, 376, 383, 390], "ζ = 1/2": [40, 45, 48, 51, 54, 55, 55, 61, 64, 67, 72, 80, 83, 84, 88, 91, 96, 102, 114, 114, 119, 120, 123, 126, 127, 131, 139, 140, 141, 141, 157, 158, 162, 165, 166, 175, 210, 212, 217, 219, 221, 228, 230, 236, 254, 260, 261, 269, 279, 281, 291, 311, 314, 325, 329, 334, 373, 375, 382, 390]}, "(0, 0, ζ)": {"ζ = 0": [0, 0, 0, 45, 46, 50, 51, 53, 63, 63, 65, 67, 81, 83, 84, 101, 107, 110, 113, 114, 114, 119, 120, 132, 137, 143, 143, 144, 149, 152, 155, 156, 160, 164, 175, 182, 208, 211, 213, 215, 216, 221, 226, 227, 253, 258, 267, 274, 279, 286, 294, 303, 313, 319, 339, 340, 376, 378, 383, 383], "ζ = 1/4*": [14, 15, 26, 40, 40, 51, 53, 54, 63, 63, 65, 69, 79, 80, 85, 99, 105, 109, 111, 112, 117, 120, 121, 128, 141, 142, 143, 148, 148, 152, 155, 158, 163, 164, 171, 179, 206, 209, 214, 215, 218, 221, 228, 228, 253, 257, 268, 273, 281, 285, 296, 302, 314, 318, 339, 340, 376, 378, 383, 383], "ζ = 1/2": [28, 28, 29, 29, 45, 45, 54, 54, 64, 64, 67, 67, 76, 76, 91, 91, 107, 107, 111, 111, 120, 120, 123, 123, 141, 141, 146, 146, 152, 152, 159, 159, 163, 163, 173, 173, 207, 207, 214, 214, 220, 220, 230, 230, 255, 255, 270, 270, 283, 283, 299, 299, 316, 316, 340, 340, 377, 377, 383, 383]}}, "density_of_states": {"bin_width_cm-1": 25, "percent_of_modes": [0, 7, 12, 8, 12, 10, 11, 0, 8, 5, 7, 5, 5, 3, 1, 5, 1]}, "mean_frequency_cm-1": 175, "mean_frequency_by_element_cm-1": {"Cs": 53, "Ti": 231, "Cl": 177}, "debye_temperature_of_the_mean_frequency_K": 337, "widest_gap_cm-1": 22, "branch_groups": [{"branches": 36, "range_cm-1": [0, 183], "kinetic_energy_percent": {"Cl": 69, "Cs": 17, "Ti": 14}}, {"branches": 8, "range_cm-1": [205, 236], "kinetic_energy_percent": {"Cl": 95}}, {"branches": 12, "range_cm-1": [253, 349], "kinetic_energy_percent": {"Cl": 63, "Ti": 37}}, {"branches": 4, "range_cm-1": [369, 421], "kinetic_energy_percent": {"Cl": 51, "Ti": 49}}], "zero_point_energy_meV_per_atom": 32.6, "vibrational_free_energy_meV_per_atom": {"50 K": 32, "100 K": 27, "200 K": 6, "298 K": -25, "600 K": -163, "1000 K": -405}, "vibrational_entropy_J_per_K_mol_atoms": {"50 K": 5.0, "100 K": 13.1, "200 K": 26.0, "298 K": 34.9, "600 K": 51.6, "1000 K": 64.2}, "isochoric_heat_capacity_J_per_K_mol_atoms": {"50 K": 8.1, "100 K": 15.4, "200 K": 21.3, "298 K": 23.1, "600 K": 24.5, "1000 K": 24.8}, "isochoric_specific_heat_at_298_K_J_per_g_K": 0.485, "mean_on_site_force_constant_N_per_m": {"Cs": 25, "Ti": 186, "Cl": 82}, "rms_displacement_along_one_axis_at_298_K_Å": {"Cs": 0.157, "Ti": 0.113, "Cl": 0.139}, "rms_displacement_along_one_axis_at_0_K_Å": {"Cs": 0.051, "Ti": 0.048, "Cl": 0.061}, "rms_displacement_by_axis_at_298_K_Å": {"Cs": {"a": 0.154, "b": 0.153, "c": 0.165}, "Ti": {"a": 0.126, "b": 0.105, "c": 0.108}, "Cl": {"a": 0.146, "b": 0.131, "c": 0.139}}}, "ground_state": {"method": "r²SCAN+U+rVV10", "program": "dft", "energy_above_hull_meV_per_atom": 0, "magnetic_order": "antiferromagnetic", "kind_of_order_is_decided_in_this_method": false}, "notes_on_the_results": {"notes": ["The zone's boundary is listed only where a wave doubles the cell. The softest mode there has 52% of its kinetic energy on Cl, 30% on Cs and 18% on Ti, and moves the atoms mostly along a.", "The forces are those of its calculated antiferromagnetic order at 0 K."]}, "run_times": {"this_property": ["r²SCAN+U+rVV10 single point, 142 runs (spin-polarised): from 42 s (40 atoms, 32 k-points) to 3.0 min (80 atoms, 16 k-points) on 16 vCPUs (AMD EPYC), summing to 4.3 h.", "PBEsol+U single point, 3 runs (40 atoms, spin-polarised): from 13 s (12 k-points) to 41 s (36 k-points) on 16 vCPUs (AMD EPYC), summing to 70 s.", "PBEsol+U search for the lowest filling of the orbitals (40 atoms, 4 k-points, spin-polarised, light settings): 2.8 min on 4 vCPUs (AMD EPYC).", "PBEsol+U relaxation (40 atoms, 12 k-points, spin-polarised, 6 steps): 28 s on 16 vCPUs (AMD EPYC).", "PBEsol+U single point with band energies, 2 runs (40 atoms, 36 k-points, spin-polarised): 64 s (bands at 51 k-points) and 82 s (bands at 44 k-points) on 16 vCPUs (AMD EPYC).", "PBEsol+U DFPT permittivity and Born charges with their ground state (40 atoms, 18 k-points, further k-points of its own for the field's response, spin-polarised): 13 min on 16 vCPUs (AMD EPYC).", "phonopy, phonon spectrum and thermal properties from given force constants (20 atoms): 7 s on 4 vCPUs (Intel Xeon).", "phonopy, phonon density of states from given force constants (20 atoms): 2 s on 4 vCPUs (Intel Xeon).", "phonopy, phonon dispersion from given force constants (20 atoms): 2 s on 4 vCPUs (Intel Xeon).", "Together these used 73 vCPU-hours."]}}